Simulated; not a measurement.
{"film": "amorphous In–Zn oxide (In:Zn = 1:1)", "defect": "one added H", "series": "Added H atoms in amorphous In–Zn oxide (In:Zn = 1:1), from site to site", "method": "Plane-wave PAW DFT in our DFT code, at the one k-point (¼, ¼, ¼) and at the film's own fixed lattice. r²SCAN found the structures, with the middle of a smooth cutoff at 330 eV in the searches and then at 540 eV. HSE06, DD-PBE0 and HISS are single points at those structures, at 510 eV. DD-PBE0 has 1/ε∞ = 0.248 of exact exchange, by the film's calculated ε∞, and HISS is a double range-separated hybrid. An even number of electrons was relaxed without spin, and then tested for a lower magnetic state in r²SCAN, but in the hybrids only at saddles with a narrow gap. \"HSE06, relaxed\" is no single point, but has each structure converged again in HSE06. At each charge DFT relaxed starting structures about the site, and for a full shell that stayed there a learned potential proposed more. The lowest form at the site was taken, which needn't be the lowest in the cell. Where hops were searched, it then settled, step by step, into any lower minimum that it reaches with its electrons kept, either over less than 0.2 eV or, if that minimum is no hop away, by a way no higher than its lowest hop. Values are for the settled form unless they say otherwise. H was searched throughout one sphere, of radius 3.5 Å about an O, so its forms lie at different places. At +1 it's a hydroxyl. At −1 it was searched as H⁻ on metal, and separately as a hydroxyl beside two electrons that metals trap within 4.2 Å of the H, and a level takes the lower of those in each method unless it says otherwise. That second search mostly began by drawing two metals together as the O between them made way. It had no learned potential, hops or settling, so how fast its form arises is unknown, and charge 0 wasn't started from it. A formation energy has the Fermi level at the conduction edge, counts O from ½O₂ and H from ½H₂ at rest, and has Kumagai and Oba's correction for a charge's images. A level (q/q′) is the Fermi level at which those charges tie. Levels are counted from the same method's conduction edge in the perfect cell, with its atoms at rest, so a negative one is in the gap and a positive one in the band. That edge is at Γ, from a 2×2×2 mesh. Electrons that spread over more than a quarter of the atoms are the band's, and give no value. Atoms' shares and charges, lengths and harmonic wavenumbers are r²SCAN's. A free energy adds the ideal gas and three modes for each atom that comes or goes, and no other change in the film's vibrations or edges. To see whether the glass itself had relaxed, each full shell's form was undone, with any missing O put back in the best of up to 25 holes. A form one hop away wasn't, and may include such a gain. It's the end of one of the lowest few hops, and others may end lower. In, Ga and Zn count as bonded to O within 2.65, 2.35 and 2.5 Å, and to H within 2.45, 2.2 and 2.25. A bond to O is broken or made if it passes that by 0.15 Å on both sides. Coordinates are in Å from the O, the vacant site, the H or the middle of two H.", "film's_making": "The film is modelled by 7 cubic, periodic and stoichiometric cells of 162 atoms, with no surface and no hydrogen of their own. A learned potential cooled each from a melt, at 10 K/ps from 1,900 to 700 K, at no pressure. 5 more of this film's cells were dropped for beginning to crystallise. r²SCAN relaxed the cells to zero pressure, though a cube keeps a shear stress of about 1 GPa, and aged them: it put a vacancy (neutral, and +2) or a proton at each O, or a hydride beside each metal atom, relaxed, undid that and relaxed again, and kept any form that was over 0.04 eV lower with no O–O or metal–metal bond. A wider search can still find lower ones. A sputtered or ALD film isn't made so, and its structure may differ.", "known_errors": "At 34 sites r²SCAN's search was repeated with twice the effort and another seed. Of their 60 forms, 49 kept their energy within 0.05 eV. Seven came out lower, by up to 0.4 eV (about 30% of r²SCAN's gap), and four higher, by up to 0.75. Forms in five compositions were relaxed again in cells eight times as large, in r²SCAN at the lower cutoff and with no new search. Some bare vacancies then gave their electrons to the band, and fell by 0.4 to 1.5 eV (30% of r²SCAN's gap or more), so the small cell can hold forms that a film wouldn't. They were all three neutral ones whose filled level lay within 0.3 eV of the conduction edge, three of 13 from there to 0.7, and seven of nine at +1 within 0.6, but none of 13 deeper forms. With electrons kept at the defect, 39 levels moved by 0.05 eV (root mean square; 4% of that gap), and 81 formation energies by 0.06, but 20 others, in which more than five atoms move over 0.5 Å, by 0.18 (15%). At the same structures, 16 r²SCAN levels differed in VASP by 0.04 eV, and 40 formation energies by 0.07 (root mean squares; 3 and 5% of the gap). From each method's conduction edge, 29 levels lay on average 0.57 eV higher in r²SCAN than in the RPA with G₀W₀'s edge, and 0.40 higher in HSE06 (19 and 14% of G₀W₀'s gap). DD-PBE0's and HISS's differed from the RPA's by 2 and 5% of it (root mean squares), though their gaps are 17% wider. Those tests were made before the hydroxyl was searched at −1. With about twice the starts its energy stayed within 0.05 eV at 17 of 24 sites, fell at six, by up to 0.3 eV (about 25% of r²SCAN's gap), and rose at one, by 0.4. A site then also starts from the whole cell's other minima, which lowered about one in eight, by a median of 0.3 eV and up to 1.2. Others may be missed by as much. In cells eight times as large, 20 forms with two electrons trapped beside one H were relaxed again too. Five of the nine whose filled level lay over r²SCAN's conduction edge or within 0.3 eV of it gave them to the band, but none of 11 deeper ones. With their electrons kept, their levels moved by 0.05 eV (root mean square; 3% of r²SCAN's gap). With the hydroxyl, 13 r²SCAN levels differed in VASP by 0.02 eV (2% of the gap), and 11 lay on average 0.57 eV over the RPA's, HSE06's 0.36 over, DD-PBE0's 0.04 under and HISS's 0.06 over (19, 12, 1 and 2% of G₀W₀'s gap). The correction for images puts its whole charge at the H, which by a model of two point charges lowers its level by about 0.02 eV.", "lab_check": "We found no measured thermodynamic level or formation energy of this defect in an amorphous film, so those and their trends with composition are unchecked. r²SCAN and HSE06 make H a shallow donor in crystalline ZnO, In₂O₃ and β-Ga₂O₃, as H or muonium is observed to be, while DD-PBE0 and HISS put its (+1/−1) level 0.3 eV under β-Ga₂O₃'s conduction edge. In dense amorphous InGaZnO₄ each method makes the lowest H⁺ stabler than the lowest H⁻ up to the conduction edge, in all eight cells, and in HSE06 no neutral atom was stable at any of 58 sites, as measured carriers and muons imply. A hydroxyl beside two trapped electrons, which was searched after that check, is stabler than the cell's lowest H⁺ at the edge in one of them in DD-PBE0 and HISS, and in none in r²SCAN or HSE06. With no bar set, H⁻'s filled level there (at the 50 or so sites where it stood out from the valence band) was on average 27% shallower in HSE06 than a measured state that grows with H but may be OH's, and 3 to 6% deeper in HISS and DD-PBE0. Five of hydrogen's harmonic wavenumbers in crystalline ZnO and In₂O₃ were 5.3% from measured ones in r²SCAN (root mean square, with the stretches' anharmonicity taken out), which just misses our bar of 5%. HSE06's gap of amorphous InGaZnO₄ is 21% under measured ones, and DD-PBE0's and HISS's are 8 to 9% over.", "cell": {"atoms": "In36 Zn36 O90", "side_Å": 12.78, "film's_density_g/cm³": 6.32}, "site": "cell 6, site 132, an O that was chosen at random, apart from its cell's others", "cell's_gap_eV": {"r²SCAN": 0.87, "HSE06": 1.94, "DD-PBE0": 2.61, "HISS": 2.83, "HSE06, relaxed": 2.01}, "calculated_static_permittivity_in_the_correction": 14.6, "charges": [{"charge": "+1", "starting_structures": "53, of which 12 went to another place or bonding", "hydrogen_is": "a hydroxyl", "hydrogen": [{"nearest_O_Å": 0.972, "next_O_Å": 1.94, "between_those_O_Å": 2.9, "nearest_O's_metals": "Zn at 2.06 Å (5 O), Zn at 2.14 Å (6 O), In at 2.18 Å (6 O)", "Bader_charge_e": 0.58}], "from_the_chosen_site_Å": 2.57, "film's_change": {"furthest_move": "Zn by 1.72 Å", "move_over_0.5_Å": "2 Zn and 1 O", "bonds_broken": "1 In–O and 3 Zn–O", "bonds_made": "4 Zn–O"}, "atoms_within_3.5_Å_xyz": "H 0.00 0.00 0.00; O 0.66 0.44 0.56; O -1.50 -0.81 -0.92; Zn 0.00 -0.80 -2.32; Zn -1.58 -1.75 0.79; Zn 0.51 -0.34 2.46; O 0.31 -2.22 1.36; In -2.01 1.29 -1.29; In 0.29 2.51 1.11; O -1.84 2.15 0.62; O -0.36 1.06 -2.68; Zn 2.79 0.61 0.54; Zn 1.57 -2.47 -0.09; O 1.46 -2.02 -1.93; O -2.24 -0.54 2.22; Zn 1.37 1.95 -2.27; O 2.90 0.98 -1.57; O 0.72 3.26 -0.94", "H's_wavenumbers_cm⁻¹": [3542, 846, 784], "formation_energy_eV": {"r²SCAN": -0.96, "HSE06": -0.83, "DD-PBE0": -0.53, "HISS": -0.47, "HSE06, relaxed": -0.77}, "of_which_the_images'_correction_in_r²SCAN_eV": 0.12, "to_add_for_a_free_energy_eV": {"for its H, against 0.05 bar of H₂": {"100 °C": 0.44}}}, {"charge": "0", "searched_without": "any start from the hydroxyl beside trapped electrons, which with one electron may be a form too, and the lowest", "starting_structures": "2, of which 1 gave electrons to the conduction band", "hydrogen_is": "H on metal", "hydrogen": [{"nearest_O_Å": 2.346, "its_metals": "Zn at 1.82 Å (4 O), Zn at 1.82 Å (4 O)", "Bader_charge_e": -0.21}], "from_the_chosen_site_Å": 2.96, "film's_change": {"furthest_move": "Zn by 0.51 Å", "move_over_0.5_Å": "1 Zn", "bonds_broken": "1 Zn–O", "bonds_made": "1 In–O and 1 Zn–O"}, "formation_energy_eV": {"r²SCAN": 1.85, "HSE06": 2.23, "DD-PBE0": 2.23, "HISS": 2.41, "HSE06, relaxed": 2.15}}, {"charge": "−1", "searched_as": "H⁻ on metal", "starting_structures": "45, of which 14 gave electrons to the conduction band and 1 went to another place or bonding", "hydrogen_is": "H on metal", "hydrogen": [{"nearest_O_Å": 2.603, "its_metals": "Zn at 1.70 Å (4 O), Zn at 1.83 Å (4 O)", "Bader_charge_e": -0.45}], "from_the_chosen_site_Å": 2.88, "film's_change": {"furthest_move": "Zn by 0.57 Å", "move_over_0.5_Å": "1 Zn", "bonds_broken": "1 In–O and 1 Zn–O", "bonds_made": "1 In–O and 1 Zn–O"}, "atoms_within_3.5_Å_xyz": "H 0.00 0.00 0.00; Zn -0.21 0.37 -1.65; Zn -0.77 -1.65 0.23; O -1.38 -1.36 -1.74; O -1.68 -1.05 1.91; Zn -0.26 2.73 0.33; O 0.68 2.35 -1.30; O 0.96 -2.61 0.45; O -0.53 1.84 2.20; O 1.28 -0.75 -2.62; Zn 1.73 -2.24 -1.36; O 2.76 -0.06 1.65; O -1.63 1.68 -2.45", "H's_wavenumbers_cm⁻¹": [1305, 1005, 520], "highest_filled_Kohn–Sham_level_with_over_8%_on_H,_where_near_or_over_the_valence_edge_eV": {"r²SCAN": -0.55, "HSE06": -1.44, "DD-PBE0": -2.1, "HISS": -2.17, "HSE06, relaxed": -1.51}, "formation_energy_eV": {"r²SCAN": 1.27, "HSE06": 1.15, "DD-PBE0": 0.85, "HISS": 0.82, "HSE06, relaxed": 1.1}, "of_which_the_images'_correction_in_r²SCAN_eV": 0.11, "to_add_for_a_free_energy_eV": {"for its H, against 0.05 bar of H₂": {"100 °C": 0.29, "250 °C": 0.41}}}, {"charge": "−1", "searched_as": "a hydroxyl beside two trapped electrons", "starting_structures": "97, of which 60 gave electrons to the conduction band, 5 went to another place or bonding and 4 trapped their charge elsewhere in the film", "hydrogen_is": "a hydroxyl", "hydrogen": [{"nearest_O_Å": 0.98, "next_O_Å": 1.82, "between_those_O_Å": 2.78, "nearest_O's_metals": "Zn at 1.93 Å (4 O), Zn at 1.94 Å (4 O)", "Bader_charge_e": 0.61}], "trapped_electrons": {"of_the_highest_filled_level": "Zn with 3 O has 19% (and gains 0.46 e), In with 4 O has 16% (and gains 0.53 e)", "closest_of_those_metals": "Zn–In at 2.72 Å, against 3.32 in the perfect film"}, "from_the_chosen_site_Å": 2.66, "film's_change": {"furthest_move": "O by 1.51 Å", "move_over_0.5_Å": "1 O", "bonds_broken": "1 In–O and 1 Zn–O"}, "atoms_within_3.5_Å_xyz": "H 0.00 0.00 0.00; O -0.57 0.47 -0.65; O 1.33 -0.55 1.11; Zn -1.31 2.10 0.04; Zn -1.31 -0.35 -2.24; Zn 2.60 -0.40 -0.35; O 1.73 2.15 0.46; O -1.59 1.29 1.98; In 1.29 1.20 2.34; Zn -1.87 -2.58 -0.03; O -0.04 -3.20 0.06; In 0.97 -2.42 1.91; In 1.33 2.42 -1.83; O 2.57 0.63 -2.02; O 0.27 -1.39 -3.04; Zn 0.73 -2.87 -1.75; O -2.66 -1.64 1.50", "H's_wavenumbers_cm⁻¹": [3385, 1069, 685], "trapped_electrons'_Kohn–Sham_level_eV": {"r²SCAN": 0.11, "HSE06": -0.32, "DD-PBE0": -0.93, "HISS": -0.68, "HSE06, relaxed": -0.52}, "formation_energy_eV": {"r²SCAN": 1.14, "HSE06": 1.06, "DD-PBE0": 0.77, "HISS": 0.98, "HSE06, relaxed": 1.0}, "of_which_the_images'_correction_in_r²SCAN_eV": 0.09, "to_add_for_a_free_energy_eV": {"for its H, against 0.05 bar of H₂": {"100 °C": 0.43}}, "relaxed_at_+1,_in_r²SCAN_at_the_lower_cutoff": {"over_the_form_given_at_+1_eV": 0.72, "film's_furthest_atom_from_its_first_place_Å": 0.73}}], "level_(+1/−1)_from_the_conduction_edge_eV": {"r²SCAN": 1.05, "HSE06": 0.94, "DD-PBE0": 0.65, "HISS": 0.64, "HSE06, relaxed": 0.88}, "that_level_with_each_form_at_−1_eV": {"searched as H⁻ on metal": {"r²SCAN": 1.11, "HSE06": 0.99, "DD-PBE0": 0.69, "HISS": 0.64, "HSE06, relaxed": 0.93}, "searched as a hydroxyl beside two trapped electrons": {"r²SCAN": 1.05, "HSE06": 0.94, "DD-PBE0": 0.65, "HISS": 0.72, "HSE06, relaxed": 0.88}}, "stable_charge_at_the_conduction_edge,_before_any_hop": {"r²SCAN": "+1", "HSE06": "+1", "DD-PBE0": "+1", "HISS": "+1", "HSE06, relaxed": "+1"}, "those_methods_agree_on_it": true, "notes": ["At charge +1, the film doesn't go back once the defect is undone, but in r²SCAN stays 0.27 eV over where it began.", "In the second form at −1, in r²SCAN, the highest filled level lies over the conduction edge or within 0.3 eV of it, so in a larger cell the band may take its electrons."], "note_on_the_runs": "A run of rough relaxations has up to four, with the time of all and the steps of the longest.", "run_times": ["rough r²SCAN relaxations of a search, in our DFT code, 32 runs (162 to 163 atoms): 36 to 462 s each on 8 vCPUs (AMD EPYC).", "relaxations with a learned potential, and not DFT, 2 runs (163 atoms): 6 to 7 s each on one shared H100.", "r²SCAN relaxation and single point, in our DFT code, 7 runs (162 to 163 atoms): 139 to 282 s each on 8 vCPUs (AMD EPYC).", "single points in HSE06, DD-PBE0, HISS, with the search for lower states, in our DFT code, 4 runs (162 to 163 atoms): 36 to 91 s each on one H200.", "HSE06 relaxation and single point, in our DFT code, 4 runs (162 to 163 atoms): 18 to 39 s each on one H200.", "r²SCAN force constants by finite differences, in our DFT code, 3 runs (163 atoms): 143 to 928 s each on 8 vCPUs (AMD EPYC, Intel Xeon).", "the molecule H₂ in each method, in our DFT code (2 atoms): 56 s on one H200.", "rough r²SCAN relaxations of a search, in our DFT code, 27 runs (162 to 163 atoms): 128 to 1,798 s each on 4 vCPUs (AMD EPYC, Intel Xeon).", "single points in HSE06, DD-PBE0, HISS, with the search for lower states, in our DFT code (163 atoms): 41 s on one H100.", "HSE06 relaxation and single point, in our DFT code (163 atoms): 30 s on one H100.", "single points in r²SCAN, HSE06, DD-PBE0, HISS, with the search for lower states, in our DFT code (162 atoms): 113 s on one H200.", "single points in HSE06, with the search for lower states, in our DFT code (162 atoms): 34 s on one H200."]}